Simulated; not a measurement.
{"material": "amorphous SiO₂/largely crystalline HfO₂ with an oxide layer of 75% Th and 25% Ge", "family": "dipole layers between amorphous silica and largely crystalline hafnia", "design": {"dopant": "Ge", "codopant": "Th", "share": 75}, "added_cations_1e14_per_cm2": {"Ge": 1.81, "Th": 5.44}, "method": "Learned potentials made this structure. NEP89 quenched the two films, and PET-MAD relaxed them, and then, with every mass set to 25 u, melted the middle of the stack at 5000 K, held it at 3200 K for 4.5 ps, cooled it to 1400 K in 9 ps and then to 100 K, and relaxed it. r²SCAN at 500 eV (PAW, Γ point, dipole correction) then relaxed it for up to 12 steps, towards 0.12 eV/Å. Atoms tagged 0 stayed where the potentials put them, and those tagged 2 moved as one body. The undoped stacks' and crystalline oxides' values were calculated beforehand in the DFT code, with the same PAW files. A threshold shift is the vacuum step of a blank, which is the same stack with a layer of HfO₂, less this stack's.", "check_against_measurements": "This method missed its check: for six elements, differences between mean shifts were 0.32 V off, where 0.25 was allowed and predicting no change gives 0.44. That supports a large change's direction, and not its size. The other quantities are unchecked. No measured shift was compared for Ge. No measured shift was compared for Th.", "limits": "There is no silicon channel, gate metal or fixed charge, and the layer was put at the interface by hand. The potentials have no explicit long-range electrostatics. PET-MAD's energies favour large dipoles more than r²SCAN's do, so it probably exaggerates differences between layers. The slab's free faces can set its gap. The melt's height is fixed by an assumed volume for each oxide, which the added thickness mostly repeats.", "note": "This is one small glass. Its step scatters from glass to glass by 0.6 to 1.2 V, depending on the layer, so only the mean of many is a prediction. A state's shares are as the DFT code divides it among the atoms, and another division would give other shares.", "zero_of_the_shifts": "The blank only adds HfO₂ to HfO₂, which should shift nothing, yet its vacuum step lies 0.26 ± 0.05 V from that of the stack with no layer, for an unknown cause. So the zero of these shifts is unsure by about that much, and those from the blank were mostly more negative than the measured ones.", "threshold_shift_of_all_cells_V": {"mean": -0.305, "standard_error": 0.062, "cells": 126, "mean_from_the_stack_with_no_layer": -0.036}, "r2SCAN": {"vacuum_step_hafnia_less_silica_eV": -1.805, "slab_gap_eV": 4.248, "highest_filled_state_shares": {"Si": 0.0, "O": 0.94, "Hf": 0.04, "Th": 0.02, "Ge": 0.0}, "lowest_empty_state_shares": {"Si": 0.01, "O": 0.43, "Hf": 0.35, "Th": 0.21, "Ge": 0.01}, "threshold_shift_V": 0.432, "largest_force_left_eV_per_angstrom": 0.069, "dopants": {"Ge": {"effective_coordination_number": 3.92, "oxygen_bond_angstrom": 1.758, "share_of_its_oxygens_on_Si": 0.5, "share_of_its_oxygens_on_Hf": 0.38}, "Th": {"effective_coordination_number": 5.71, "oxygen_bond_angstrom": 2.349, "share_of_its_oxygens_on_Si": 0.47, "share_of_its_oxygens_on_Hf": 0.53}}, "Si_O_Si_bridges": 39, "oxygens_on_one_Si": 18, "O_O_bonds": 0}, "structure_from_the_learned_potentials": {"cell_angstrom": [10.5, 10.5, 30.0], "elements": "Si Si Si O Si O Si O O O O Si Si Si Si O O Si O Si Si O O Si O Si O O Si O O Si O Si O Si Si O Si Si Si O O O O O O O O Si O O O O Si O O O O O O O O O O O O O O O O O O Hf Hf O O O O O O O O O Hf O O O O O O O O Hf O O O Hf O Hf O O Hf O Hf Hf Hf O O O Hf O O Hf Hf O O Hf O O Hf Hf O O O Hf Hf O O Hf Hf O Hf O O O O Hf Hf O O Hf O O O O O Th O O O O O O Th O O Ge Th O Th Th O Th O O Ge O", "tags": "101111000111011101011101101001101000010001110000010101001001000001010111211112112111222122212111221211221122222222112222112121111211212112121221111111111111111111111111", "positions_angstrom": [[3.065, 7.149, 11.36], [4.583, 10.281, 6.392], [2.445, 10.183, 11.355], [8.998, 9.88, 12.804], [4.933, 0.364, 12.372], [8.315, 3.647, 10.353], [7.96, 3.932, 8.778], [3.571, 0.845, 5.634], [2.392, 4.998, 7.896], [1.699, 9.95, 19.799], [5.908, 7.229, 9.836], [5.844, 8.109, 11.197], [2.43, 1.911, 6.151], [4.77, 10.104, 17.04], [5.246, 2.724, 10.753], [2.925, 0.533, 10.042], [4.439, 0.126, 7.995], [1.395, 5.072, 13.276], [9.932, 1.533, 7.65], [8.188, 2.108, 11.054], [9.66, 1.94, 15.297], [2.365, 8.568, 11.066], [4.771, 2.489, 9.173], [8.823, 8.399, 12.133], [2.44, 3.956, 13.835], [3.667, 1.329, 8.796], [3.179, 6.362, 9.964], [2.744, 3.464, 5.723], [8.448, 7.494, 6.949], [3.435, 10.255, 12.663], [9.668, 8.8, 16.624], [3.612, 7.319, 6.679], [2.405, 6.166, 12.49], [7.721, 10.218, 6.21], [0.664, 5.128, 6.03], [2.115, 6.365, 8.728], [6.062, 6.389, 8.417], [5.88, 0.691, 13.62], [2.249, 4.91, 6.271], [8.604, 1.15, 8.504], [9.87, 1.815, 6.046], [4.391, 1.818, 11.794], [5.51, 9.711, 11.283], [8.766, 6.092, 10.448], [9.361, 3.34, 5.709], [0.924, 1.578, 5.582], [7.606, 2.42, 8.319], [9.434, 7.773, 8.227], [8.337, 8.736, 5.908], [9.732, 7.147, 9.708], [4.711, 6.505, 7.557], [7.009, 1.449, 17.483], [7.852, 10.403, 7.823], [5.23, 4.226, 11.29], [9.651, 4.77, 6.452], [9.295, 4.494, 8.025], [0.706, 6.493, 9.497], [6.132, 10.405, 5.865], [3.072, 6.178, 5.623], [7.246, 7.955, 11.997], [4.128, 8.732, 6.093], [7.008, 7.414, 7.642], [8.808, 6.131, 6.118], [6.715, 4.896, 8.407], [2.352, 7.602, 7.689], [6.619, 1.846, 10.882], [8.712, 0.802, 5.467], [9.662, 8.427, 10.739], [2.51, 1.845, 7.778], [8.947, 1.039, 10.086], [4.597, 7.321, 11.978], [0.268, 4.562, 12.276], [8.75, 1.668, 24.46], [3.738, 6.934, 20.324], [8.974, 10.393, 20.318], [4.607, 3.346, 18.743], [3.626, 8.895, 16.853], [8.72, 3.418, 22.505], [9.83, 8.58, 20.782], [4.683, 1.689, 20.857], [1.066, 8.654, 24.533], [4.347, 8.783, 20.888], [4.214, 6.791, 14.778], [2.316, 5.134, 20.027], [4.875, 5.156, 22.989], [8.754, 8.66, 24.469], [8.718, 10.407, 22.513], [1.897, 3.645, 17.681], [5.995, 3.409, 22.693], [3.505, 1.66, 24.472], [8.723, 6.918, 22.504], [7.541, 1.377, 20.392], [0.75, 6.912, 22.704], [3.432, 3.491, 20.388], [0.278, 1.432, 14.196], [9.676, 5.086, 20.892], [3.506, 8.651, 24.46], [7.464, 6.909, 24.086], [6.224, 9.523, 16.646], [10.13, 5.164, 22.991], [6.703, 4.379, 13.704], [8.595, 0.747, 15.546], [7.459, 3.414, 24.086], [3.471, 6.89, 22.512], [9.138, 6.767, 20.033], [3.432, 0.034, 20.38], [10.13, 8.659, 23.002], [3.465, 10.413, 22.515], [3.466, 3.4, 22.506], [3.504, 5.147, 24.466], [10.131, 1.662, 22.998], [1.064, 1.662, 24.528], [1.061, 5.162, 24.524], [7.462, 10.411, 24.094], [8.099, 10.017, 17.196], [6.944, 3.668, 19.62], [0.743, 3.412, 22.707], [2.215, 10.407, 24.103], [6.315, 8.657, 24.517], [0.744, 10.409, 22.72], [8.701, 3.234, 20.45], [5.811, 5.13, 18.633], [6.31, 5.16, 24.515], [0.114, 2.473, 16.484], [8.751, 5.168, 24.456], [0.7, 1.994, 18.59], [6.024, 1.851, 19.155], [7.836, 9.369, 19.071], [9.736, 3.413, 18.756], [2.214, 6.903, 24.096], [1.737, 5.654, 18.188], [2.296, 7.474, 19.038], [4.874, 1.661, 22.995], [10.332, 6.37, 18.454], [6.312, 1.666, 24.518], [10.06, 1.682, 20.8], [8.801, 6.407, 15.702], [4.882, 8.655, 22.993], [10.327, 7.484, 15.03], [5.99, 10.41, 22.709], [9.865, 0.374, 18.454], [2.214, 3.408, 24.094], [5.996, 6.906, 22.695], [4.769, 5.122, 20.839], [5.139, 6.935, 18.999], [0.711, 5.733, 14.568], [0.997, 0.228, 11.805], [6.465, 2.207, 15.187], [7.71, 6.019, 18.906], [8.668, 2.482, 12.507], [3.608, 5.77, 17.271], [4.655, 0.14, 18.64], [4.41, 0.933, 16.155], [0.747, 9.147, 14.277], [4.637, 4.982, 13.445], [2.207, 1.982, 19.975], [1.877, 0.814, 17.305], [0.119, 10.414, 13.276], [2.597, 2.466, 15.818], [9.4, 7.259, 13.153], [8.769, 4.764, 16.987], [1.167, 9.194, 17.832], [4.544, 3.351, 15.131], [8.631, 4.886, 12.427], [8.692, 3.247, 15.079], [1.615, 7.26, 16.425], [3.443, 7.187, 16.239], [6.607, 4.43, 16.911]]}, "structure_after_r2SCAN": {"cell_angstrom": [10.5, 10.5, 30.0], "elements": "Si Si Si O Si O Si O O O O Si Si Si Si O O Si O Si Si O O Si O Si O O Si O O Si O Si O Si Si O Si Si Si O O O O O O O O Si O O O O Si O O O O O O O O O O O O O O O O O O Hf Hf O O O O O O O O O Hf O O O O O O O O Hf O O O Hf O Hf O O Hf O Hf Hf Hf O O O Hf O O Hf Hf O O Hf O O Hf Hf O O O Hf Hf O O Hf Hf O Hf O O O O Hf Hf O O Hf O O O O O Th O O O O O O Th O O Ge Th O Th Th O Th O O Ge O", "tags": "101111000111011101011101101001101000010001110000010101001001000001010111211112112111222122212111221211221122222222112222112121111211212112121221111111111111111111111111", "positions_angstrom": [[3.134, 7.173, 11.33], [4.583, 10.281, 6.392], [2.497, 10.173, 11.303], [9.088, 9.924, 12.781], [4.989, 0.365, 12.261], [8.368, 3.646, 10.359], [7.96, 3.932, 8.778], [3.571, 0.845, 5.634], [2.392, 4.998, 7.896], [2.202, 10.034, 19.536], [5.961, 7.217, 9.828], [5.907, 8.162, 11.136], [2.43, 1.911, 6.151], [5.21, 10.163, 16.801], [5.23, 2.755, 10.729], [2.982, 0.535, 10.028], [4.439, 0.126, 7.995], [1.588, 5.038, 13.215], [9.932, 1.533, 7.65], [8.178, 2.112, 11.042], [10.072, 2.068, 15.078], [2.415, 8.569, 11.013], [4.771, 2.489, 9.173], [8.888, 8.458, 12.085], [2.724, 4.066, 13.836], [3.667, 1.329, 8.796], [3.193, 6.346, 9.957], [2.744, 3.464, 5.723], [8.448, 7.494, 6.949], [3.498, 10.255, 12.611], [10.066, 8.895, 16.432], [3.612, 7.319, 6.679], [2.505, 6.256, 12.53], [7.721, 10.218, 6.21], [0.664, 5.128, 6.03], [2.115, 6.365, 8.728], [6.062, 6.389, 8.417], [6.048, 0.637, 13.423], [2.249, 4.91, 6.271], [8.604, 1.15, 8.504], [9.87, 1.815, 6.046], [4.405, 1.846, 11.79], [5.519, 9.749, 11.12], [8.819, 6.116, 10.468], [9.361, 3.34, 5.709], [0.924, 1.578, 5.582], [7.606, 2.42, 8.319], [9.434, 7.773, 8.227], [8.337, 8.736, 5.908], [9.756, 7.173, 9.701], [4.711, 6.505, 7.557], [7.446, 1.534, 17.179], [7.852, 10.403, 7.823], [5.21, 4.266, 11.232], [9.651, 4.77, 6.452], [9.295, 4.494, 8.025], [0.718, 6.5, 9.498], [6.132, 10.405, 5.865], [3.072, 6.178, 5.623], [7.299, 8.068, 11.96], [4.128, 8.732, 6.093], [7.008, 7.414, 7.642], [8.808, 6.131, 6.118], [6.715, 4.896, 8.407], [2.352, 7.602, 7.689], [6.61, 1.898, 10.853], [8.712, 0.802, 5.467], [9.7, 8.486, 10.682], [2.51, 1.845, 7.778], [8.927, 1.028, 10.088], [4.666, 7.378, 11.917], [0.58, 4.415, 12.154], [9.266, 1.776, 24.166], [4.216, 7.044, 20.014], [9.415, 10.497, 20.04], [5.104, 3.439, 18.46], [4.03, 8.983, 16.662], [9.236, 3.527, 22.212], [10.324, 8.691, 20.475], [5.201, 1.797, 20.575], [1.581, 8.762, 24.24], [4.851, 8.873, 20.601], [4.693, 6.994, 14.587], [2.807, 5.214, 19.781], [5.39, 5.265, 22.696], [9.269, 8.769, 24.176], [9.233, 10.516, 22.22], [2.364, 3.653, 17.509], [6.51, 3.518, 22.4], [4.02, 1.769, 24.178], [9.239, 7.027, 22.21], [8.032, 1.512, 20.133], [1.266, 7.021, 22.411], [3.935, 3.576, 20.093], [0.614, 1.522, 13.943], [10.186, 5.194, 20.616], [4.021, 8.76, 24.166], [7.98, 7.018, 23.792], [6.654, 9.569, 16.394], [10.646, 5.273, 22.697], [7.001, 4.46, 13.489], [9.015, 0.859, 15.296], [7.974, 3.522, 23.792], [3.987, 6.998, 22.218], [9.628, 6.867, 19.766], [3.93, 0.139, 20.098], [10.646, 8.768, 22.709], [3.98, 10.522, 22.221], [3.981, 3.509, 22.212], [4.02, 5.256, 24.172], [10.646, 1.77, 22.704], [1.579, 1.771, 24.234], [1.576, 5.27, 24.23], [7.977, 10.52, 23.8], [8.498, 10.114, 16.955], [7.463, 3.759, 19.296], [1.258, 3.52, 22.414], [2.731, 10.516, 23.81], [6.83, 8.766, 24.224], [1.259, 10.518, 22.426], [9.191, 3.346, 20.17], [6.3, 5.238, 18.361], [6.825, 5.269, 24.222], [0.517, 2.563, 16.272], [9.266, 5.277, 24.163], [1.158, 2.055, 18.398], [6.522, 1.956, 18.868], [8.225, 9.505, 18.839], [10.25, 3.546, 18.514], [2.729, 7.012, 23.803], [2.178, 5.666, 17.954], [2.729, 7.516, 18.749], [5.389, 1.77, 22.702], [10.782, 6.457, 18.154], [6.827, 1.775, 24.225], [10.564, 1.789, 20.503], [9.021, 6.609, 15.617], [5.398, 8.764, 22.7], [10.587, 7.546, 14.86], [6.505, 10.519, 22.416], [10.289, 0.459, 18.205], [2.73, 3.516, 23.801], [6.512, 7.014, 22.401], [5.279, 5.238, 20.538], [5.534, 7.034, 18.62], [0.699, 5.624, 14.441], [1.034, 0.234, 11.631], [6.897, 2.22, 14.771], [8.165, 6.134, 18.708], [8.623, 2.381, 12.534], [3.945, 5.804, 16.94], [5.15, 0.234, 18.381], [4.832, 0.965, 15.906], [0.945, 9.202, 14.066], [4.899, 5.098, 13.357], [2.724, 2.045, 19.75], [2.279, 0.856, 17.098], [0.232, 10.474, 13.14], [3.04, 2.445, 15.619], [9.53, 7.305, 13.05], [9.215, 4.858, 16.736], [1.57, 9.226, 17.61], [4.966, 3.354, 14.859], [8.947, 4.887, 12.438], [9.127, 3.391, 14.824], [2.004, 7.35, 16.082], [3.835, 7.302, 16.012], [7.049, 4.571, 16.651]]}, "run_times": ["melt and quench of 2 cells with the learned potential PET-MAD, 64 runs (168 atoms): 3,576 to 6,918 s each on 4 vCPUs (AMD EPYC, Intel Xeon).", "r²SCAN relaxation, 127 runs (168 atoms): 183 to 1,219 s each on 16 vCPUs (AMD EPYC, Intel Xeon).", "HSE06 single point, 4 runs (168 atoms): 518 to 1,259 s each on 16 vCPUs (AMD EPYC, Intel Xeon)."]}